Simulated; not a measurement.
{"formula": "TiS2", "space_group": "P-3m1", "property": "point defect", "of": {"defect": "P on S's site"}, "method": {"name": "r²SCAN+rVV10 supercell at one k-point, searched from several starting structures in PBEsol, corrected for its size, and set against HSE06's band edges", "program": "VASP 6.6.1, with our DFT code for the band edges and the permittivity, and pydefect 0.10.1 for the correction", "known_error": "Twenty-four acceptors' levels were 0.26 eV from measured ones on average, and mostly too deep; formation energies were 0.5 eV off for Schottky and Frenkel pairs, nearly all in halides, and a like calculation of neutral oxygen vacancies was 0.8 eV off."}, "notes": ["Charges from +1 to −1 were calculated, in a supercell of 54 atoms whose images lie 10.2 Å apart. There, at one mean-value k-point, away from Γ, VASP relaxed eight defect structures with PBEsol, and then, with r²SCAN+rVV10, the best at each charge that the defect held. A relaxation stops, often at its first step in the second functional, once it is predicted to gain under 4 meV more in the first or 8 meV in the second, and that gain is counted. One that runs out of steps may have up to 50 meV left. The size correction (after Kumagai and Oba) uses a static permittivity of 9 to 163 by axis."], "caution": "Some of these results are doubtful; see the notes after them.", "values": {"host_band_gap_eV": 0.62, "stable_charges": [1, -1], "further_charges_may_be_stable": true, "transition_levels": [{"charges": "+1/-1", "above_valence_band_eV": 0.03, "below_conduction_band_eV": 0.59}], "formation_energy_with_fermi_level_at_valence_band_top_eV": {"+1": 1.68, "-1": 1.74}, "formation_energy_with_fermi_level_in_mid_gap_eV": 1.43, "growth_for_these_energies": {"favours_the_defect": "most", "chemical_potentials_from_elements_at_0_K_eV": {"P": 0.0, "S": -0.72}, "in_equilibrium_with": ["elemental P", "solid Ti₁₃S₂₄ from the Materials Project"]}}, "structure": {"cell": {"a": 3.411, "c": 5.74}, "sites": [["Ti", "1a", 0, 0, 0], ["S", "2d", "1/3", "2/3", 0.2448]], "relaxed_in": "r²SCAN+rVV10", "starting_structure": "a measured one from the Crystallography Open Database"}, "ground_state": {"method": "r²SCAN+rVV10", "program": "our DFT code", "energy_above_hull_meV_per_atom": 0, "magnetic_order": "none"}, "notes_on_the_results": {"notes": ["Aligned by the mean electrostatic potential, HSE06's valence-band top lies 0.19 eV below r²SCAN+rVV10's, and its conduction-band bottom 0.31 eV above r²SCAN+rVV10's, whose gap is 0.12 eV with the supercell's settings. Unless it is said below, a deep level stays put while those edges move, so its depth changes by that edge's shift.", "The level (+1/−1) is where those two charges cross, but the charge 0 may be stable between them, since not every starting structure settled in the search for a distortion that traps its hole. The charge of +1 may not be stable at all, since the state at a charge of 0 may lie lower.", "At a charge of −1, it has 3 Ti at 2.42 Å, where S had 3 Ti at 2.42 Å. At a charge of +1, it has 1 S at 2.15 Å and 2 Ti at 2.48 to 2.53 Å, where S had 3 Ti at 2.42 Å (of which 1 Ti is now 3.20 Å away), and lies 0.7 Å off the site.", "Not every starting structure settled in the search for a distortion that traps a hole at a charge of −1, so a lower state at a charge of 0 may have been missed.", "These further numbers aren't settled. By r²SCAN+rVV10's own states, at +1, 0 and −1, (0/−1) lies 0.23 eV inside the valence band. A carrier in a wide orbital is counted from its band edge there, and moves with it from r²SCAN to HSE06. The energy of so spread a hole depends on the cell. At its one k-point, the perfect crystal's highest filled level lies 0.41 eV below the valence-band top.", "The level (+1/−1) lies so near the valence-band top that the charge +1 may not be stable. Only the nearest neighbours are listed, so longer bonds may be left out.", "The remaining notes are on the crystal's structure and ground state.", "In r²SCAN+rVV10, a gap as narrow as this crystal's is often half the real one, or less."]}, "run_times": {"this_property": ["Our DFT code, r²SCAN single point, 2 runs (3 atoms): 4 s (196 k-points) and 5 s (847 k-points) on 4 vCPUs (AMD EPYC).", "Our DFT code, r²SCAN single point with band energies, 4 runs (3 atoms): from 4 s (450 k-points, bands at 6 k-points) to 6 s (450 k-points, bands at 232 k-points) on 4 vCPUs (AMD EPYC), summing to 20 s.", "Our DFT code, HSE06 single point with band energies (3 atoms, 288 k-points, bands at 3 k-points): 19 s on 16 vCPUs (AMD EPYC).", "Our DFT code, HSE06 single point (3 atoms, 288 k-points): 8 s on 16 vCPUs (AMD EPYC).", "Our DFT code, r²SCAN DFPT Γ-point phonons, permittivity and Born charges with their ground state (3 atoms, 847 k-points, 1,372-point k-mesh for the density and further k-points of its own for the field's response): 27 s on 16 vCPUs (AMD EPYC).", "pydefect, finite-size charge corrections, 7 runs: 3 to 4 s each on 4 vCPUs (AMD EPYC), summing to 22 s.", "Its runs, timed or not, include those on the perfect crystal, and any on an element, but not those behind its hull of competing phases."]}}